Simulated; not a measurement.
{"formula": "Sc4CuAl", "space_group": "Cm", "property": "Bader charges", "method": {"name": "r²SCAN, with Bader's analysis of the density", "program": "our DFT code", "known_error": "In our tests on over 100 crystals, our DFT code's and VASP's mean charges of an element differed by 0.01 e in the median, and by about 0.3 e at most, in perchlorates, where our DFT code's match a calculation with all the electrons."}, "notes": ["Sites are numbered by element in the order of the structure's list, and are given only where an element's atoms differ by 0.05 e or more.", "A Bader charge is not an oxidation state: in a salt it's usually smaller, and in an alloy it also counts how the atoms share the space.", "Our own script averages the atoms' charges, and gives any maximum of the density on a bond between two like atoms of a non-metal or metalloid to those atoms.", "Electrons between the atoms, as in an electride, count as an atom's unless the density has a maximum there.", "The remaining notes are on the crystal's structure and ground state.", "r²SCAN can give a metal moments that are too large, or that the real one lacks, and can choose the wrong order."], "caution": "The crystal's structure or ground state is in some doubt; see the notes after the results.", "structure": {"cell": {"a": 11.227, "b": 3.374, "c": 7.976, "beta": 123.27}, "sites": [["Sc", "2a", 0, 0, 0], ["Sc", "2a", 0.1857, 0, 0.7158], ["Sc", "2a", 0.4109, 0, 0.2682], ["Sc", "2a", 0.7261, 0, 0.3936], ["Cu", "2a", 0.7018, 0, 0.0043], ["Al", "2a", 0.4541, 0, 0.673]], "relaxed_in": "r²SCAN", "starting_structure": "a calculated one from the Alexandria database"}, "values": {"mean_charges_e": {"Sc": 0.97, "Cu": -2.25, "Al": -1.65}, "charges_of_unlike_sites_e": {"Sc1": 1.11, "Sc2": 1.23, "Sc3": 0.99, "Sc4": 0.57}, "mean_basin_volumes_Å3": {"Sc": 16.9, "Cu": 28.5, "Al": 30.3}}, "ground_state": {"method": "r²SCAN", "program": "our DFT code", "energy_above_hull_meV_per_atom": 76, "magnetic_order": "ferromagnetic", "kind_of_order_is_decided_in_this_method": false}, "notes_on_the_results": {"notes": ["The remaining notes are on the crystal's structure and ground state.", "The magnetic order is undecided, since the lowest states are too close to rank with confidence."]}, "run_times": {"this_property": ["Our DFT code, r²SCAN single point with Bader charges (6 atoms, 810 k-points, spin-polarised): 53 s on 16 vCPUs (AMD EPYC)."]}}